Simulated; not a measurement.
{"formula": "Sr3SiH2", "space_group": "Cmcm", "property": "orbital make-up of the electronic states", "method": {"name": "r²SCAN+rVV10, with Löwdin's projections of the states", "program": "our DFT code", "known_error": "In our tests on 61 crystals, our DFT code and VASP agreed within 0.05 eV on a centre and 1 point on a share nine times in ten, but another choice of orbitals often changes a share by 10 to 60% of itself, and typically moves a centre by 0.1 eV, or by 0.3 for an early metal's d and 0.7 for a metal's p."}, "notes": ["Our DFT code projects the states on free atoms' orbitals, made orthogonal by Löwdin's method, and our own script averages over energy, so counts and shares are approximate.", "A shell's centre is the mean energy of the middle 80% of its filled states, over all its element's atoms, and its marks are the means around their 10% and 90% points. Its count includes its share of the bonds, so a formally empty shell has one too.", "Energies are from the valence-band top, and states are counted down to −12 eV, or −17 for Si 3p. A shell may have gaps between its marks, so its centre is a mean and needn't be a level. Weight in a distant band can pull a mark far out, and the centre too.", "The shares of the highest filled and the lowest empty state are means over any states that are degenerate with them. Those within 0.3 eV can differ, since a flatter band nearby can outweigh that state.", "The rest of the states lies in shells that aren't named, such as most elements' outer s, or in no orbital, as between the atoms. Most metals' empty p shells aren't projected on, so their neighbours' counts and shares take in part of that weight.", "The empty d shell of Sr is projected on for the shares, and not for the counts.", "The d shell of Sr is wide enough to take in part of the neighbours' states, so its weight in the filled states can be too high."], "caution": "The crystal's structure or ground state is in some doubt; see the notes after the results.", "structure": {"cell": {"a": 9.322, "b": 12.358, "c": 5.197}, "sites": [["Sr", "4c", 0, 0.1109, 0.25], ["Sr", "8g", 0.1984, 0.3779, 0.25], ["Si", "4c", 0, 0.7098, 0.25], ["H", "8e", 0.1594, 0, 0]], "relaxed_in": "r²SCAN+rVV10", "starting_structure": "a calculated one from the Alexandria database"}, "values": {"filled_shells": {"Si 3p": {"electrons_per_atom": 4.3, "centre_eV": -0.58, "lower_mark_eV": -1.2, "upper_mark_eV": -0.2}, "H 1s": {"electrons_per_atom": 1.6, "centre_eV": -3.5, "lower_mark_eV": -4.4, "upper_mark_eV": -2.4}}, "shares_within_0.3_eV_of_the_valence_band_top_percent": {"Si 3p": 62, "Sr 4d": 33, "H 1s": 1, "the rest": 4}, "shares_within_0.3_eV_of_the_conduction_band_bottom_percent": {"Sr 4d": 84, "Si 3p": 3, "H 1s": 1, "the rest": 11}, "shares_of_the_highest_filled_state_percent": {"Si 3p": 62, "Sr 4d": 32, "H 1s": 4, "the rest": 2}, "shares_of_the_lowest_empty_state_percent": {"Sr 4d": 87, "the rest": 13}}, "ground_state": {"method": "r²SCAN+rVV10", "program": "our DFT code", "energy_above_hull_meV_per_atom": 55, "magnetic_order": "none"}, "notes_on_the_results": {"notes": ["The remaining notes are on the crystal's structure and ground state.", "At its size, the gap in r²SCAN+rVV10 is typically 20 to 40% too narrow, by our tests, and can be under half the real one."]}, "run_times": {"this_property": ["Our DFT code, r²SCAN+rVV10 single point with density of states, 2 runs (12 atoms, 96 k-points, 704-point k-mesh for the density of states): 27 to 28 s each on 16 vCPUs (Intel Xeon).", "Of these, the runs added for the analysis of the shells (methods run: r²SCAN+rVV10) used 7.2 vCPU-minutes.", "Of these, the runs added for the analysis of the band edges (methods run: r²SCAN+rVV10) used 7.5 vCPU-minutes.", "A calculation may also rest on runs that weren't added for it."]}}